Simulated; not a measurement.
{"formula": "Ba3PdTe2O9", "space_group": "P-3m1", "property": "magnetic moments under pressure", "method": {"name": "r²SCAN, from cells of slightly less and more volume with the shape and atoms relaxed, at 0 K", "program": "dft", "known_error": "In our tests of r²SCAN on three strongly magnetic metals, the net moment's fall with pressure was within 12% of the measured one in two of them, but three times too small in YFe₂, and in 29 crystals whose d ln m/d ln V was 1 or more, another meta-GGA found no magnetic order in half, and typically differed by a factor of two in the rest."}, "notes": ["The values leave out spin–orbit coupling.", "The remaining notes are on the crystal's structure and ground state.", "Without a U, r²SCAN can turn an insulating oxide or halide with moments into a metal.", "r²SCAN can give a metal moments that are too large, or that the real one lacks, and can choose the wrong order."], "structure": {"cell": {"a": 5.93, "c": 7.288}, "sites": [["Ba", "1a", 0, 0, 0], ["Ba", "2d", "1/3", "2/3", 0.3394], ["Pd", "1b", 0, 0, 0.5], ["Te", "2d", "1/3", "2/3", 0.8271], ["O", "3e", 0.5, 0, 0], ["O", "6i", 0.1752, 0.8248, 0.6796]], "relaxed_in": "r²SCAN", "starting_structure": "a calculated one from the Alexandria database"}, "values": {"log_moment_slope_with_log_volume": 0.36, "hydrostatic_bulk_modulus_GPa": 125}, "ground_state": {"method": "r²SCAN", "program": "dft", "energy_above_hull_meV_per_atom": 94, "magnetic_order": "antiferromagnetic"}, "notes_on_the_results": {"notes": ["With 2% less and more volume (steps of 0.02 in ln V), and the shape and atoms relaxed, in the same magnetic order, the pressure changes by +2.63 and −2.37 GPa, which is a bulk modulus of 125 GPa. Each 1% of volume changes a by 0.34% and c by 0.32%.", "The integral of the spin density's size, which is 0.10 μB per atom, changes by −0.83% when squeezed and by +0.62% when stretched, so d ln m/d ln V is 0.36."]}, "run_times": {"this_property": ["r²SCAN relaxation in a fixed cell, 5 runs (30 atoms, 144 k-points, spin-polarised): from 24 s (2 steps) to 53 s (6 steps) on 16 vCPUs (AMD EPYC), summing to 3.3 min."]}}